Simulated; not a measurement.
{"material": "amorphous Al₄₅Y₃₀Si₂₅ oxide", "nominal_atomic_percent": {"Al": 17.14, "O": 61.9, "Si": 9.52, "Y": 11.43}, "how_its_cells_were_made": "The learned potential PET-MAD-S 1.6 cooled 6 melts of about 99 atoms (starting temperature 3700 to 4100 K) at 81 to 91 K/ps, with its pressure corrected to DFT's, to 45% of their starting temperature, and then to 300 K in a few ps. VASP, in r²SCAN+rVV10 without spin, then relaxed each glass's atoms and volume at 0 K. Springs kept the hot anions from pairing. So fast a quench leaves more disorder than a real glass has, and the composition may really crystallise or unmix.", "cell": "Number 6 of 6. One cell's values scatter about the glass's.", "atoms_in_the_cell": {"Al": 17, "O": 62, "Si": 10, "Y": 11}, "structure": {"method": "A learned potential's quench, last relaxed in r²SCAN+rVV10 by our DFT code.", "cubic_cell_side_angstrom": 10.931, "positions_angstrom": {"Al": [[2.36, 7.74, 0.03], [2.33, 3.58, 7.08], [4.22, 10.4, 9.47], [9.09, 3.28, 3.01], [1.53, 0.38, 3.12], [2.04, 9.27, 8.49], [8.9, 7.39, 6.36], [8.73, 4.56, 0.15], [7.75, 2.13, 5.53], [6.37, 9.17, 3.22], [3.2, 8.78, 2.84], [2.19, 6.02, 2.59], [4.4, 5.36, 7.4], [1.81, 6.41, 8.44], [4.78, 6.36, 10.22], [4.31, 7.5, 5.0], [5.11, 6.67, 2.3]], "O": [[8.62, 0.37, 8.61], [9.5, 3.31, 1.25], [9.95, 10.79, 5.58], [3.18, 0.72, 10.23], [5.98, 2.25, 1.65], [5.97, 0.09, 2.95], [5.13, 5.15, 9.01], [2.36, 4.3, 2.9], [5.17, 10.28, 0.1], [9.23, 7.22, 3.05], [0.21, 8.98, 3.34], [6.47, 3.17, 5.88], [4.59, 5.76, 0.92], [0.24, 0.55, 1.95], [3.86, 6.45, 3.57], [9.12, 3.6, 9.62], [6.65, 6.87, 3.09], [7.23, 9.05, 1.53], [4.51, 1.29, 5.73], [5.69, 7.82, 10.42], [4.2, 3.74, 6.71], [9.56, 6.06, 0.18], [8.06, 9.64, 4.02], [2.67, 10.32, 2.16], [5.55, 8.83, 4.81], [0.57, 3.4, 7.23], [7.86, 2.08, 3.67], [1.13, 5.42, 0.97], [2.91, 8.66, 4.61], [2.76, 9.25, 10.16], [4.87, 8.51, 2.3], [2.78, 2.72, 8.58], [9.92, 10.19, 10.89], [4.49, 3.29, 4.1], [4.69, 6.77, 6.49], [0.62, 7.74, 10.65], [2.46, 7.61, 1.74], [0.52, 5.54, 9.28], [8.03, 6.37, 5.29], [7.33, 0.42, 5.89], [2.15, 3.06, 5.3], [8.23, 0.77, 1.56], [10.69, 2.89, 3.57], [0.83, 6.37, 3.62], [6.94, 1.61, 10.07], [2.59, 5.31, 7.42], [8.31, 4.76, 3.24], [3.49, 9.98, 7.84], [3.4, 2.93, 0.32], [10.39, 7.7, 5.4], [9.35, 6.83, 7.92], [7.4, 9.7, 9.96], [5.71, 10.89, 8.46], [8.33, 9.04, 6.7], [1.51, 7.91, 7.58], [9.13, 2.89, 6.2], [0.99, 1.99, 10.59], [7.07, 4.75, 0.35], [1.46, 0.31, 4.82], [3.06, 6.72, 9.74], [0.58, 10.19, 8.7], [2.54, 1.88, 2.88]], "Si": [[7.12, 0.26, 9.2], [10.65, 7.47, 3.79], [4.95, 2.82, 5.62], [7.0, 1.28, 2.47], [2.91, 3.17, 3.88], [8.02, 6.25, 3.69], [6.34, 9.11, 0.17], [0.18, 6.15, 10.78], [8.45, 10.2, 5.53], [2.55, 2.24, 10.04]], "Y": [[4.25, 0.92, 1.51], [9.2, 1.59, 10.58], [0.09, 2.02, 5.58], [0.88, 3.19, 1.64], [9.77, 4.49, 7.81], [5.16, 10.38, 6.32], [5.65, 3.51, 10.66], [9.37, 9.85, 2.1], [0.98, 9.34, 5.6], [1.09, 10.64, 0.04], [9.52, 9.18, 8.93]]}}, "density": {"method": "The volume that VASP's r²SCAN+rVV10 gave after the learned potential's quench.", "known_error": "It was 4% from the measured density (root mean square) in 45 oxide glasses and dense films.", "g_per_cm3": 3.44}, "thermal_conductivity": {"method": "Calculated by the harmonic theory of Allen and Feldman, in r²SCAN+rVV10 without spin, by our plane-wave PAW DFT code. That relaxed the cell's atoms again at its volume, to 0.003 eV/Å, and found its force constants by perturbation theory, at 500 eV and Γ. They were interpolated to 4×4×4 wavevectors, with the long-ranged forces of the Born charges. A mode's diffusivity sums its couplings to the others by the heat flux, and we gave that sum's delta function a Gaussian's standard deviation of 1.3 meV, which is four spacings of the lower half of the modes. The modes have Bose–Einstein statistics, and the structure is frozen at every temperature. Anharmonicity, the long free paths of sound waves, any electrons' heat and a film's interfaces are left out.", "known_error": "It usually reads low, and it failed its check on films. For about 55 bulk oxide glasses at room temperature, it gave a median 0.8 of the measured value, and 0.65 to 1.1 for eight in ten. About a quarter of those were measured as diffusivities, which we multiplied by our own heat capacities. For 19 oxide and nitride films the median was 0.8 too, but that range was 0.5 to 1.6, and it predicted the changes between one laboratory's films no better than assuming none. In–Zn and In–Ga–Zn oxides read 0.45 to 0.75, and no oxide of Hf or Zr could be checked. Other temperatures are nearly unchecked, and the cold values can be much lower still, as Si₃N₄'s was at 100 K.", "at_300_k_w_per_m_k": 0.823, "along_x_y_and_z_at_300_k_w_per_m_k": [0.839, 0.835, 0.797], "by_temperature_w_per_m_k": {"100 K": 0.404, "150 K": 0.567, "200 K": 0.682, "250 K": 0.764, "300 K": 0.823, "400 K": 0.9, "500 K": 0.945, "600 K": 0.973}}, "dielectric_response": {"method": "Perturbation theory in r²SCAN+rVV10 by our DFT code, on a shifted 2×2×2 mesh, with the ions' part from the harmonic modes at Γ. One soft mode can dominate that part in a cell.", "known_error": "These weren't themselves checked against measurements. In 356 oxide cells both constants were a median 2% above those of a method in VASP, whose static constant erred by about 25% against measured oxides. That one was 1.6 to 1.8 times too high for five of nine films with much La or Zr, and only 0.4 to 0.6 of the four highest measured constants, those of Nb₂O₅, SrTa₂O₆, LaLuO₃ and a bismuth borate.", "electronic_dielectric_constant": 2.87, "static_dielectric_constant": 9.15, "mean_born_charges_e": {"Al": 2.71, "O": -1.87, "Si": 3.11, "Y": 3.56}}, "run_times": ["r²SCAN+rVV10 relaxation, perturbation theory with a field and Allen–Feldman sums in our DFT code (100 atoms): 407 s on 16 vCPUs (AMD EPYC)."]}